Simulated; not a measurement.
{"formula": "Mg6PdAg2", "space_group": "P-3m1", "property": "optical response and colour of a metal", "method": {"name": "r²SCAN", "program": "dft", "known_error": "In our tests on 21 metals, its reflectance near 633 nm missed the measured one by 4 percentage points in the median, but by 19 to 28 in copper, TiN and AuAl₂, and in an earlier test by 38 in VN."}, "notes": ["The spectrum is that of independent particles, without local fields or spin–orbit coupling. The free electrons' damping isn't calculated, but taken as 0.1 eV. The transitions between bands are smeared by 0.1 eV, and their lifetimes, which would smooth peaks and dips, are left out.", "A reflectance is a flat surface's at normal incidence, and the colour is that of its mirror reflection in daylight. They and ε are means over polarisations. The film is free-standing and has that mean ε, and the sunlight is AM1.5G. The sphere is far smaller than the wavelength, and a value for a range is a mean over photon energy.", "r²SCAN puts the filled d bands of Ag too high, so any transitions from them begin too low, in a true metal by some tenths of an eV.", "The lowest plasmon is taken as the first energy at which ε₁ rises through zero with an ε₂ under 2, or under 5 if that zero is sharp. The strongest peak of energy loss can lie far higher. Over 8 eV ε₁ often grazes zero, so the plasmon can be many eV wide, and another zero could have counted. Its energy hasn't been tested against measurement."], "structure": {"cell": {"a": 4.712, "c": 8.735}, "sites": [["Mg", "2c", 0, 0, 0.3041], ["Mg", "2d", "1/3", "2/3", 0.0903], ["Mg", "2d", "1/3", "2/3", 0.4426], ["Pd", "1a", 0, 0, 0], ["Ag", "2d", "1/3", "2/3", 0.7657]], "relaxed_in": "r²SCAN", "starting_structure": "a calculated one from the Alexandria database"}, "values": {"unscreened_plasma_energy_of_free_electrons_eV": 7.34, "least_unscreened_plasma_energy_over_polarisations_eV": 6.99, "polarisation_of_plasmon_and_onset": "none, as they are those of the mean ε", "lowest_plasmon_eV": 9.89, "interband_onset_eV": null, "reflectance_percent": {"450 nm": 77, "550 nm": 81, "633 nm": 77, "650 nm": 75}, "permittivity_at_633_nm": {"ε1": -23, "ε2": 24}, "interband_ε2": {"0.5 eV": 55, "0.75 eV": 18, "1 eV": 10, "1.25 eV": 14, "1.5 eV": 20, "2 eV": 21, "3 eV": 5.7, "5 eV": 1.8}, "plasmonic_quality_−ε1/ε2_at_633_nm": 0.93, "colour_CIELAB": {"L*": 92, "a*": -3, "b*": 2, "C*": 4}, "sunlight_absorbed_by_an_opaque_piece_percent": 21, "daylight_through_a_10_nm_film_percent": 22, "width_of_hyperbolic_range_eV": 0.0, "absorption_of_a_small_sphere_in_water_um2_per_um3": {"400 to 700 nm": 13, "700 to 1350 nm": 4.1}, "mean_interband_ε2_from_800_to_2500_nm": 19}, "ground_state": {"method": "r²SCAN", "program": "dft", "energy_above_hull_meV_per_atom": 38, "magnetic_order": "none"}, "notes_on_the_results": {"notes": ["The free electrons' plasma energy is 7.34 eV (7.5 across c and 7.0 along c). With the transitions between bands, the lowest plasmon lies at 9.89 eV, where the mean ε₁ rises through zero and ε₂, with the free electrons' part, is 1.0.", "Up to 8 eV, the mean ε₂ of the transitions between bands has a local peak of 29 at 1.8 eV. It is already over 1 at 0.3 eV, the lowest energy that is looked at, so no onset is given. A clear window, in which it stays under 1 just above the plasmon, is looked for only where the plasmon lies under 5 eV.", "At 633 nm, depending on the polarisation, it reflects 78% across c and 74% along c, a contrast of 3 points by the unrounded values.", "Between 0.5 and 5 eV, a small sphere of it in water absorbs with its most prominent peak at 1.46 eV, where its cross-section for each volume is 6.9 μm² per μm³ and ε is −5.8 + 14i for the polarisation that absorbs most. By 5 eV that cross-section has risen further, to 268. The sphere's plasmon needs ε₁ near −3.5 and a small ε₂."]}, "run_times": {"this_property": ["r²SCAN single point with independent-particle optics (9 atoms, 405 k-points, 115 bands, k·p interpolation between the k-points): 65 s on 4 vCPUs (AMD EPYC)."]}}